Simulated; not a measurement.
{"formula": "SrAgCdF6", "space_group": "C2", "property": "relaxed structure and formation energy", "method": {"name": "r²SCAN", "program": "dft", "known_error": "On oxides and halides in our tests, it missed measured formation enthalpies by 0.07 eV per atom and volumes by 1% on average. Its competing phases and elements may have used any of our builds. Put on one zero, their energies agreed within 0.13 meV per atom in nine of ten, but about one magnetic run in fifty ended in another state."}, "notes": ["A learned potential took the relaxation's first steps, and DFT finished it. No distortion of lower symmetry was looked for, except any that an order of spins or orbitals brings, so the crystal may be unstable against one.", "The hull is built from a list of measured and predicted phases of these elements, in the same method. Most of those were relaxed by a learned potential and then loosely by DFT, which in a few left the potential's cell as it was.", "In our tests the cohesive energies of 22 transition metals missed by 0.4 eV per atom on average, and a compound carries its elements' errors in proportion.", "A label such as F1 counts that element's sites, in the structure's order.", "Our list of phases has no other structure of this formula, so none was compared.", "r²SCAN can choose the wrong magnetic order, or give one to a crystal that really has none."], "caution": "Some of these results are doubtful; see the notes after them.", "values": {"formation_energy_eV_per_atom": -2.6, "energy_above_hull_meV_per_atom": 98, "cohesive_energy_eV_per_atom": 3.82, "band_gap_eV": 1.08, "gap_is_direct": false, "least_direct_gap_eV": 1.1, "density_g_per_cm3": 4.68, "volume_Å3_per_atom": 16.65, "magnetic_order": "ferromagnetic", "kind_of_order_is_decided_in_this_method": false, "net_moment_μB_per_formula_unit": 1.0, "dimensions_of_bonding": 3, "is_polar": true, "nearest_neighbours_Å": {"Ag–F": 2.12, "Cd–F": 2.16, "Sr–F": 2.38}, "neighbours": {"Ag": "6 F (2 at 2.12, 2 at 2.13 and 2 at 2.47 Å) [AgF₆ octahedron, uneven bonds, angles 82 to 96°]", "Sr": "6 F (2 at 2.38, 2 at 2.47 and 2 at 2.48 Å) [SrF₆ octahedron, angles 87 to 97°]", "Cd": "6 F (2 at 2.16, 2 at 2.25 and 2 at 2.29 Å) [CdF₆ octahedron, angles 79 to 96°]", "F1": "1 Ag at 2.13 Å, 1 Cd at 2.25 Å and 1 Sr at 2.47 Å", "F2": "1 Cd at 2.16 Å, 1 Sr at 2.38 Å and 1 Ag at 2.47 Å", "F3": "1 Ag at 2.12 Å, 1 Cd at 2.29 Å and 1 Sr at 2.48 Å"}, "shortest_distances_of_other_pairs_Å": {"Ag–Cd": 3.31}, "lowest_mixture_of_other_formulas": [{"formula": "SrAgF4", "space_group": "I4/mcm", "share_of_atoms": 0.667, "formation_energy_eV_per_atom": -2.799, "structure_is_by_analogy": true}, {"formula": "CdF2", "space_group": "Fm-3m", "share_of_atoms": 0.333, "formation_energy_eV_per_atom": -2.495, "structure_is_from": "the Materials Project"}], "energy_above_that_mixture_meV_per_atom": 98}, "structure": {"cell": {"a": 5.984, "b": 9.666, "c": 5.186, "beta": 92.67}, "sites": [["Ag", "2a", 0, 0, 0], ["Sr", "2b", 0, 0.6723, 0.5], ["Cd", "2a", 0, 0.3427, 0], ["F", "4c", 0.1572, 0.1626, 0.2166], ["F", "4c", 0.1618, 0.4933, 0.2547], ["F", "4c", 0.1725, 0.8421, 0.2112]], "relaxed_in": "r²SCAN", "before_relaxation": {"source": "a calculated one from the Alexandria database", "space_group": "C2", "cell": {"a": 6.075, "b": 9.865, "c": 5.244, "beta": 92.55}, "sites": [["Ag", "2a", 0, 0, 0], ["Sr", "2b", 0, 0.6705, 0.5], ["Cd", "2a", 0, 0.3423, 0], ["F", "4c", 0.1557, 0.1635, 0.2195], ["F", "4c", 0.1587, 0.4947, 0.252], ["F", "4c", 0.1705, 0.8417, 0.2144]]}}, "notes_on_the_results": {"notes": ["Another state ties with parallel spins, which are shown by convention.", "The lowest orders that were compared lie within 1 meV per magnetic atom of each other, so in this method the crystal would order only below about 10 K, if at all, unless other pairs of spins couple more strongly.", "Through its 6 F, Ag shares edges with 3 Cd, and corners with 6 Sr. Through its 6 F, Sr shares corners with 6 Ag and 6 Cd. Through its 6 F, Cd shares edges with 3 Ag, and corners with 6 Sr.", "The formation energy is relative to fcc Ag, fcc Sr (ferromagnetic in r²SCAN, unlike the real metal; the moments lower that metal by about 8 meV per Sr atom), hcp Cd and F₂ molecules.", "The magnetic order is undecided, since the lowest states are too close to rank with confidence.", "The gap depends on the order: in r²SCAN and on the same k-points, another state, with opposed spins and no net moment, has a gap that is 0.09 eV wider.", "The band gap is indirect, from the zone-boundary point k = (0, 0, 0.5) to the zone-boundary point k = (0, 1, 0.5). Both edges of the gap belong to the minority spin. The least direct gap within one spin lies at the zone-boundary point k = (0, 1, 0.5). Here k is in the reciprocal axes of the conventional cell.", "Without a U, the gap in r²SCAN of a compound with moments on an open d shell can be several times too narrow."]}, "run_times": {"relaxation_and_ground_state": ["The learned potential PET-MAD, first guess at the structure, which DFT may not use (9 atoms): 13 s on 4 vCPUs (AMD EPYC).", "r²SCAN single point, 10 runs: from 8 s (9 atoms, 48 k-points, light settings) to 91 s (18 atoms, 24 k-points, spin-polarised, light settings) on 4 vCPUs (Intel Xeon), summing to 3.8 min.", "r²SCAN single point, 3 runs (spin-polarised): from 14 s (9 atoms, 256 k-points) to 25 s (18 atoms, 128 k-points) on 16 vCPUs (Intel Xeon), summing to 55 s.", "r²SCAN relaxation (9 atoms, 64 k-points, spin-polarised, 6 steps): 10 s on 16 vCPUs (Intel Xeon).", "r²SCAN single point with band energies, 2 runs (9 atoms, 256 k-points, spin-polarised): 17 s (bands at 10 k-points) and 34 s (bands at 126 k-points) on 16 vCPUs (Intel Xeon).", "Together these used 47 vCPU-minutes."]}}